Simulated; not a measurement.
{"property": "hyperfine couplings of a paramagnetic defect, as ESR and ENDOR would see them", "host": "monoclinic HfO₂", "formula": "HfO2", "defect": "F on a site of O next to S on a site of O", "symbol": "F_O–S_O", "charge": 0, "spin_S": "1/2", "lies_on": "site 2 of O's 2 kinds (3 Hf at a mean 2.08 Å in the crystal) and site 2 of O's 2 kinds (3 Hf at a mean 2.08 Å in the crystal)", "method": "Every coupling is calculated by DFT, and not measured, in the plane-wave PAW program VASP 6.6.1 (a patched build), with the tensors as in Szász, Hornos, Marsman and Gali (Phys. Rev. B 88, 075202). Each is under its method's name: the screened hybrid HSE06; DD-PBE0, an unscreened hybrid with a share of 1/ε∞ = 0.22 of exact exchange (with ε∞ from r²SCAN in our DFT code); the meta-GGA r²SCAN; or the GGA PBEsol. With less exact exchange a trapped carrier tends to spread further. The cell has 144 sites, on r²SCAN's lattice from our DFT code, with the Γ point alone, a cutoff of 400 eV and the PAW files F, Hf_sv, O and S_GW. The starting structure and the spin came from an earlier search over sites, shapes and spins, in r²SCAN and HSE06 in our DFT code. HSE06 relaxed it at that spin, aiming at forces under 0.05 eV/Å. Each method was then made self-consistent at that one structure and spin, from HSE06's orbitals. The contact term includes VASP's perturbative term for the core's polarisation at F and O, which VASP finds with a GGA's potential in every method. It leaves out the frozen core's polarisation at Hf and S. No quadrupole coupling is given for Hf, as the field gradient there depends too much on the PAW file or on spin–orbit coupling. The calculation is scalar-relativistic, with no spin–orbit coupling, and so has no g shift and no orbital term. It has no vibrations either. Nuclear spins, moments and abundances are from EasySpin's table, after Stone (IAEA INDC(NDS)-0658 and 0650).", "lab_check": "Couplings of a host's own d metal, or of a guest like it, with spin in its d shell are hardly checked, and may be as poor as those of other transition metals. For transition-metal guests' own nuclei, the method missed its check against 28 measured couplings: HSE06's median error in a coupling's size was 39%, with 8 within 30%. DD-PBE0's was 39%, r²SCAN's 51% and PBEsol's 48%. Even the 16 d³ and d⁵ ions of V to Fe, which have little orbital moment, were all too small in size in HSE06, by 30 to 57%. The 5 d⁷ and d⁸ ions of Co, Ni and Cu, whose orbital term is left out, were all too large, by 15 to 216%. For nuclei other than transition-metal guests' own, the method passed its check against 73 measured couplings of 45 centres: HSE06's median error in a coupling's size was 7%, with 65 within 30%. DD-PBE0's was 7%, r²SCAN's 10% and PBEsol's 19%. HSE06's median error in 16 measured quadrupole couplings' sizes was 8%, and 58 of 71 centres had the point group of their source's model. Signs weren't checked, and many of the measured values were read from abstracts or from others' tables. Another 8 measured centres have no finished calculation.", "known_error": "In tests in HSE06 on a few centres, the largest coupling of the atom with the most spin changed by up to 7% in a cell twice as large (5 centres, in SiC, AlN, Si₃N₄ and HfO₂), by up to 3% with a higher cutoff and finer grids (9 centres), and by under 1% when relaxed further (10). In the first two of those tests, weaker couplings changed by up to 11% and 6%. All of those were at the Γ point. For five more centres in smaller cells of InGaZnO₄, In₂O₃ and ZnO, three of them at a mean-value point, the higher cutoff and finer grids changed none by over 4%. In narrower gaps the spin reaches further, and the errors are larger: for Se⁺ in Si, in PBEsol, 512 sites on a mesh changed the nearest Si's coupling by about 20%, and a weaker one by over a factor of two. Each PAW file was tested on a few small radicals or free ions, against all-electron X2C in PySCF in the same functional, with the coupling's operator by our own code. Each isotope below has VASP's error in a for the worst test with s-like spin, and for the worst with pure p or d spin, whose a comes from polarisation alone, where there was such a test. Those errors are percentages of the all-electron HSE06 value, and a positive one lies on the side away from zero. With p or d spin, much of r²SCAN's and PBEsol's difference from HSE06 in a is this error in the core's treatment, so b and the atoms' spins compare the functionals more fairly. The field gradients weren't tested in that way. Quadrupole couplings of B, Zn, Ga, Ge and In may be somewhat off. Searching 61 defects again, with three times the random moves, found a lower state at 7 of their 183 stable charges (4%).", "definitions": "Couplings are for H = S·A·I, with the state's whole spin S, and include the sign of the isotope's magnetic moment. The isotropic part a is the contact term. The axial part b is half of the dipolar principal value of largest size, so an axial tensor has a + 2b along its axis and a − b across it. At g = 2, 28.0 MHz splits a line by 1 mT. Vzz is the electric field gradient's principal value of largest size, and η is |Vxx − Vyy|/|Vzz|. In the methods other than HSE06, b and Vzz are from the principal values whose axes lie nearest to HSE06's. An atom's spin is the net spin, in electrons, of all the space that is nearer to it than to any other atom, so a vacancy's is shared among its neighbours. The parts by angular momentum are those within its PAW sphere, which misses much of a diffuse orbital and can take in some of a neighbour's. Places are in Å from the defect's middle. They and the axes are in the Cartesian frame of the primitive cell below. A small v is a vacancy.", "notes": ["In the search this charge was never the lowest, at any Fermi level in the gap, so it would be seen only out of equilibrium, as after light or irradiation.", "Spin lies in the d shell of Hf. Except in high-spin d⁵ and octahedral d³, the missing orbital term can change its couplings by up to a factor of three, or even their sign.", "A list of an atom's neighbours stops at twelve, so more can lie within its range of lengths."], "structure_in_HSE06": {"in_words": "One F lies 0.33 Å from a 3-fold site of O, with 3 Hf at 2.14 to 2.30 Å, 5 O at 2.47 to 2.76 Å and 1 S at 2.63 Å. One S lies 0.74 Å from a 3-fold site of O, with 4 Hf at 2.40 to 3.03 Å, 1 F at 2.63 Å and 7 O at 2.73 to 3.01 Å. Those two atoms are 2.63 Å apart.", "atoms_as_element_x_y_z_spin": ["F 0.44 1.23 0.17 0.05", "S -0.44 -1.23 -0.17 0.02", "Hf -1.51 2.09 -0.04 0.01", "Hf 1.09 1.64 2.21 0.00", "Hf 1.81 -0.48 -0.53 0.37", "Hf -1.53 -3.35 0.07 0.01", "O -0.68 2.64 1.86 0.00", "O 2.63 0.50 1.21 0.04", "Hf -0.96 -0.95 -2.64 0.01", "O -0.27 3.56 -0.73 0.00", "O 2.13 3.16 0.98 0.01", "O -2.51 -2.16 -1.67 0.00", "O -0.82 -2.76 2.09 0.00", "O 0.82 0.09 -2.32 0.01", "O -2.11 0.64 -1.48 0.00", "O -0.08 0.06 2.80 0.00", "O -3.05 -2.09 0.98 0.00"]}, "spin_on_all_atoms_by_element": {"HSE06": {"F": 0.05, "Hf": 0.66, "O": 0.28, "S": 0.02}, "DD-PBE0": {"F": 0.05, "Hf": 0.65, "O": 0.28, "S": 0.02}, "r²SCAN": {"F": 0.04, "Hf": 0.66, "O": 0.28, "S": 0.02}, "PBEsol": {"F": 0.04, "Hf": 0.64, "O": 0.3, "S": 0.02}}, "isotopes": {"¹⁹F": {"I": "1/2", "γ/2π_MHz/T": 40.078, "natural_abundance_percent": 100.0, "tests_on_radicals": {"with s-like spin": {"all_electron_a_in_HSE06_MHz": 999, "VASP's_error_percent": {"HSE06": -1, "r²SCAN": 7, "PBEsol": 0}}, "with pure p spin": {"all_electron_a_in_HSE06_MHz": 153, "VASP's_error_percent": {"HSE06": 32, "r²SCAN": 205, "PBEsol": 59}}, "VASP's_error_in_b_in_HSE06_percent": 1}}, "³³S": {"I": "3/2", "γ/2π_MHz/T": 3.272, "Q_barn": -0.0678, "natural_abundance_percent": 0.76, "tests_on_radicals": {"with s-like spin": {"all_electron_a_in_HSE06_MHz": 230, "VASP's_error_percent": {"HSE06": 1, "r²SCAN": -3, "PBEsol": 3}}, "with pure p spin": {"all_electron_a_in_HSE06_MHz": 34.3, "VASP's_error_percent": {"HSE06": -1, "r²SCAN": -18, "PBEsol": 18}}, "VASP's_error_in_b_in_HSE06_percent": 0}}, "¹⁷⁷Hf": {"I": "7/2", "γ/2π_MHz/T": 1.728, "Q_barn": 3.37, "natural_abundance_percent": 18.6, "tests_on_radicals": {"with pure d spin": "none", "with s-like spin": {"all_electron_a_in_HSE06_MHz": 511, "VASP's_error_percent": {"HSE06": 10, "r²SCAN": 10, "PBEsol": 12}}, "VASP's_error_in_b_in_HSE06_percent": -7}}, "¹⁷O": {"I": "5/2", "γ/2π_MHz/T": -5.774, "Q_barn": -0.0256, "natural_abundance_percent": 0.038, "tests_on_radicals": {"with s-like spin": {"all_electron_a_in_HSE06_MHz": -275, "VASP's_error_percent": {"HSE06": 3, "r²SCAN": 15, "PBEsol": 6}}, "with pure p spin": {"all_electron_a_in_HSE06_MHz": -58.8, "VASP's_error_percent": {"HSE06": 5, "r²SCAN": 69, "PBEsol": 19}}, "VASP's_error_in_b_in_HSE06_percent": 2}}}, "about_the_shells": "No symmetry was imposed on the runs. The approximate point group has those of the crystal's operations that keep the nearby atoms within 0.07 Å (0.2 Å in a flexible network, if its bonds match), and the main spins and their couplings within 15%, in HSE06 or on a mesh if one was run. Spins and tensors are averaged over it, since the supercell and its k-point often have less symmetry than the defect. Where they split like nuclei by more than that, the group found is too low. A shell is the nuclei of one element that lie about as far from the defect's middle and whose principal values match within about 5% of the largest, by symmetry or by chance. Its values are their mean, and its place, neighbours and axis are those of one of them. Only the defect's own atoms, those with the most spin and the most strongly coupled are given, and none that lies nearly as close to the defect's image in the next cell. The values are for one frozen structure, whose spin can be gathered on fewer atoms than ESR finds. A real centre that hops or tunnels between like distortions shows their average, and one on another of the host's sites may differ.", "approximate_point_group": "C1", "shells": [{"nucleus": "¹⁹F", "count": 1, "role": "the defect's own", "place_Å": "0.44 1.23 0.17", "from_the_nearest_atom_with_the_most_spin_Å": 2.3, "neighbours": "3 Hf at 2.14 to 2.30 Å", "spin_on_each_atom": {"HSE06": 0.048, "DD-PBE0": 0.048, "r²SCAN": 0.043, "PBEsol": 0.041}, "spin_in_its_sphere_in_HSE06": {"s": 0.001, "p": 0.004}, "isotropic_a_MHz": {"HSE06": 67.0, "DD-PBE0": 68.4, "r²SCAN": 82.5, "PBEsol": 59.2}, "core's_part_of_a_in_HSE06_MHz": -5.56, "axial_b_MHz": {"HSE06": 15.9, "DD-PBE0": 15.7, "r²SCAN": 14.4, "PBEsol": 11.2}, "principal_values_in_HSE06_MHz": [98.9, 53.2, 49.0], "axis_of_b_in_HSE06": "0.56 0.63 -0.54"}, {"nucleus": "³³S", "count": 1, "role": "the defect's own", "place_Å": "-0.44 -1.23 -0.17", "from_the_nearest_atom_with_the_most_spin_Å": 2.4, "neighbours": "4 Hf at 2.40 to 3.03 Å, 1 F at 2.63 Å and 2 O at 2.73 to 2.75 Å", "spin_on_each_atom": {"HSE06": 0.018, "DD-PBE0": 0.018, "r²SCAN": 0.018, "PBEsol": 0.018}, "spin_in_its_sphere_in_HSE06": {"s": -0.001, "p": -0.004, "d": 0.005}, "isotropic_a_MHz": {"HSE06": -4.09, "DD-PBE0": -3.87, "r²SCAN": -3.35, "PBEsol": -2.66}, "axial_b_MHz": {"HSE06": 0.42, "DD-PBE0": 0.43, "r²SCAN": 0.42, "PBEsol": 0.52}, "principal_values_in_HSE06_MHz": [-4.88, -4.13, -3.25], "quadrupole_coupling_eQVzz/h_MHz": {"HSE06": -7.04, "DD-PBE0": -7.06, "r²SCAN": -6.92, "PBEsol": -7.28}, "η_in_HSE06": 0.55}, {"nucleus": "¹⁷⁷Hf", "count": 1, "role": "the one with the most spin in HSE06", "place_Å": "1.81 -0.48 -0.53", "neighbours": "5 O at 2.12 to 2.20 Å, 1 F at 2.30 Å and 1 S at 2.40 Å", "spin_on_each_atom": {"HSE06": 0.368, "DD-PBE0": 0.36, "r²SCAN": 0.33, "PBEsol": 0.276}, "spin_in_its_sphere_in_HSE06": {"s": 0.002, "p": 0.003, "d": 0.335}, "isotropic_a_MHz": {"HSE06": -38.1, "DD-PBE0": -34.2, "r²SCAN": -36.4}, "axial_b_MHz": {"HSE06": -6.79, "DD-PBE0": -6.84, "r²SCAN": -4.79, "PBEsol": -5.61}, "principal_values_in_HSE06_MHz": [-51.7, -37.3, -25.3]}, {"nucleus": "¹⁷⁷Hf", "count": 1, "place_Å": "3.69 2.02 -0.03", "from_the_nearest_atom_with_the_most_spin_Å": 3.17, "neighbours": "7 O at 2.05 to 2.26 Å", "spin_on_each_atom": {"HSE06": 0.14, "DD-PBE0": 0.14, "r²SCAN": 0.139, "PBEsol": 0.13}, "spin_in_its_sphere_in_HSE06": {"s": 0.001, "p": 0.002, "d": 0.119}, "isotropic_a_MHz": {"HSE06": -19.6, "DD-PBE0": -18.6, "r²SCAN": -26.2}, "axial_b_MHz": {"HSE06": 4.73, "DD-PBE0": 4.86, "r²SCAN": 4.27, "PBEsol": 4.7}, "principal_values_in_HSE06_MHz": [-26.4, -22.4, -10.2], "axis_of_b_in_HSE06": "0.98 0.20 0.03"}, {"nucleus": "¹⁷O", "count": 1, "place_Å": "3.33 0.60 -1.58", "from_the_nearest_atom_with_the_most_spin_Å": 2.14, "neighbours": "4 Hf at 2.12 to 2.28 Å", "spin_on_each_atom": {"HSE06": 0.082, "DD-PBE0": 0.082, "r²SCAN": 0.078, "PBEsol": 0.074}, "spin_in_its_sphere_in_HSE06": {"p": 0.017}, "isotropic_a_MHz": {"HSE06": 0.03, "DD-PBE0": 0.0, "r²SCAN": -4.91, "PBEsol": 1.5}, "core's_part_of_a_in_HSE06_MHz": 3.45, "axial_b_MHz": {"HSE06": -7.04, "DD-PBE0": -7.02, "r²SCAN": -6.64, "PBEsol": -6.07}, "principal_values_in_HSE06_MHz": [-14.0, 8.38, 5.75], "axis_of_b_in_HSE06": "-0.55 0.70 0.45", "quadrupole_coupling_eQVzz/h_MHz": {"HSE06": -0.45, "DD-PBE0": -0.45, "r²SCAN": -0.4, "PBEsol": -0.35}, "η_in_HSE06": 0.87}, {"nucleus": "¹⁷⁷Hf", "count": 1, "place_Å": "-1.53 -3.35 0.07", "from_the_nearest_atom_with_the_most_spin_Å": 4.45, "neighbours": "6 O at 2.03 to 2.32 Å and 1 S at 2.40 Å", "spin_on_each_atom": {"HSE06": 0.006, "DD-PBE0": 0.006, "r²SCAN": 0.006, "PBEsol": 0.006}, "spin_in_its_sphere_in_HSE06": {"d": 0.005}, "isotropic_a_MHz": {"HSE06": 11.0, "DD-PBE0": 10.9, "r²SCAN": 9.92, "PBEsol": 9.06}, "axial_b_MHz": {"HSE06": 0.49, "DD-PBE0": 0.5, "r²SCAN": 0.44, "PBEsol": 0.46}, "principal_values_in_HSE06_MHz": [12.0, 10.6, 10.4], "axis_of_b_in_HSE06": "0.67 0.71 -0.21"}, {"nucleus": "¹⁷⁷Hf", "count": 1, "place_Å": "3.28 -1.02 2.59", "from_the_nearest_atom_with_the_most_spin_Å": 3.49, "neighbours": "7 O at 2.05 to 2.27 Å", "spin_on_each_atom": {"HSE06": 0.012, "DD-PBE0": 0.012, "r²SCAN": 0.015, "PBEsol": 0.016}, "spin_in_its_sphere_in_HSE06": {"d": 0.012}, "isotropic_a_MHz": {"HSE06": 9.96, "DD-PBE0": 9.94, "r²SCAN": 6.8, "PBEsol": 7.86}, "axial_b_MHz": {"HSE06": -0.38, "DD-PBE0": -0.38, "r²SCAN": -0.37, "PBEsol": -0.43}, "principal_values_in_HSE06_MHz": [10.5, 10.1, 9.21], "axis_of_b_in_HSE06": "0.48 0.74 0.47"}, {"nucleus": "¹⁷⁷Hf", "count": 1, "place_Å": "4.15 4.17 -2.63", "from_the_nearest_atom_with_the_most_spin_Å": 5.61, "neighbours": "7 O at 2.04 to 2.27 Å", "spin_on_each_atom": {"HSE06": 0.005, "DD-PBE0": 0.005, "r²SCAN": 0.007, "PBEsol": 0.008}, "spin_in_its_sphere_in_HSE06": {"d": 0.005}, "isotropic_a_MHz": {"HSE06": 10.0, "DD-PBE0": 10.4, "r²SCAN": 9.85, "PBEsol": 12.3}, "axial_b_MHz": {"HSE06": -0.27, "DD-PBE0": -0.28, "r²SCAN": -0.28, "PBEsol": -0.37}, "principal_values_in_HSE06_MHz": [10.4, 10.2, 9.49], "axis_of_b_in_HSE06": "0.65 0.01 0.76"}], "agreement_between_methods": {"about": "Each is against HSE06. The overlap is 1 − Σ|s − s′|/Σ(|s| + |s′|) over all atoms, and is 1 where their spins are the same. The counts and the mean are over the shells above that have a principal value of 5 MHz or more in HSE06, and the mean is of the changes' sizes, in the principal value whose axis lies nearest to that of HSE06's largest. DD-PBE0 has nearly HSE06's share of exact exchange in this host, so their agreement is little test.", "DD-PBE0": {"overlap_of_the_atoms'_spins": 0.99, "shells_with_the_same_sign_of_a": "7 of 7", "same_strongest_shell": true, "mean_change_in_the_largest_principal_value_percent": 2}, "r²SCAN": {"overlap_of_the_atoms'_spins": 0.95, "shells_with_the_same_sign_of_a": "6 of 7", "same_strongest_shell": true, "mean_change_in_the_largest_principal_value_percent": 16}, "PBEsol": {"overlap_of_the_atoms'_spins": 0.88, "shells_with_the_same_sign_of_a": "7 of 7", "same_strongest_shell": true, "mean_change_in_the_largest_principal_value_percent": 28}}, "host_crystal": {"space_group": "P2_1/c", "primitive_cell_Å": ["5.1136 0.0000 -0.0068", "0.0000 5.1816 0.0000", "-0.8647 0.0000 5.2237"], "supercell_matrix": [[-1, 2, -1], [1, 2, 1], [2, -1, -1]], "nearest_image_Å": 12.4}, "run_times": ["a rough start in PBEsol or PBEsol+U, an HSE06 relaxation, and the couplings in HSE06 and then in the three other methods, in VASP (144 atoms): 7,711 s on 16 vCPUs (AMD EPYC)."]}